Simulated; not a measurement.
{"formula": "Mg3ZnS4", "space_group": "P-43m", "property": "point defect", "of": {"defect": "S vacancy"}, "method": {"name": "DD-RSH-CAM supercell at one k-point, with the atoms held where r²SCAN left them after a search in PBEsol, and corrected for its size", "program": "VASP 6.6.1, with our DFT code for the band gap and the permittivities, and pydefect 0.10.1 for the correction", "known_error": "Seven anion vacancies' levels were 0.2 eV from measured ones on average."}, "notes": ["The remaining notes are on the crystal's structure and ground state.", "The gap in r²SCAN is typically 20 to 30% too narrow, by our tests."], "caution": "Some of these results are doubtful; see the notes after them.", "structure": {"cell": {"a": 5.594}, "sites": [["Mg", "3c", 0, 0.5, 0.5], ["Zn", "1a", 0, 0, 0], ["S", "4e", 0.2437, 0.2437, 0.2437]], "relaxed_in": "r²SCAN", "starting_structure": "a calculated one from the Alexandria database"}, "values": {"host_band_gap_eV": 5.1, "stable_charges": [2, 0, -1, -2], "further_charges_may_be_stable": true, "transition_levels": [{"charges": "+2/0", "above_valence_band_eV": 2.88, "below_conduction_band_eV": 2.22}, {"charges": "0/-1", "above_valence_band_eV": 4.7, "below_conduction_band_eV": 0.41}, {"charges": "-1/-2", "above_valence_band_eV": 5.1, "below_conduction_band_eV": 0.0}]}, "ground_state": {"method": "r²SCAN", "program": "our DFT code", "energy_above_hull_meV_per_atom": 35, "magnetic_order": "none"}, "notes_on_the_results": {"notes": ["Charges from +2 to −2 were calculated, in a supercell of 48 atoms whose images lie 9.7 Å apart. There, at one mean-value k-point, away from Γ, VASP relaxed 13 defect structures with PBEsol, and then, with r²SCAN, the best at each charge that the defect held. A relaxation stops, often at its first step in the second functional, once it is predicted to gain under 4 meV more in the first or 8 meV in the second, and that gain is counted. One that runs out of steps may have up to 50 meV left. The size correction (after Kumagai and Oba) uses a static permittivity of 6.8.", "VASP then ran DD-RSH-CAM on five of the defect's structures and on the perfect cell, with the atoms held. Those are the states that were stable in r²SCAN or might become so, and the hybrid hasn't tested any other charge. The valence-band top is the perfect cell's highest level, moved by r²SCAN's step from its k-point to the true top, and the gap of 5.1 eV is DD-RSH-CAM's by our DFT code. DD-RSH-CAM's share of exact exchange falls from 100% at short range to 24% at long range, which is the inverse of the crystal's electronic permittivity, and is half way between at 0.4 Å.", "As the Fermi level rises through the gap, the defect's charge goes from +2 to 0, then −1, then −2. (+2/0) lies 2.88 eV above the valence-band top and 2.22 eV below the conduction-band bottom. It takes more than one electron at once, but there the charge +1 lies 0.01 eV higher, so near that a negative U isn't shown. (0/−1) lies 4.70 eV above the valence-band top and 0.41 eV below the conduction-band bottom. (−1/−2) lies 5.10 eV above the valence-band top and 0.00 eV below the conduction-band bottom.", "Counting from the valence-band top, the study from r²SCAN's energies, in HSE06's gap of 4.1 eV, has (+2/+1) at 2.16 eV; (+1/0) at 2.22 eV; (0/−1) at 3.92 eV. That puts (+2/+1) 1.94 eV, (+1/0) 1.88 eV and (0/−1) 0.18 eV below HSE06's conduction-band bottom.", "At a charge of +2, its nearest Zn (at first 2.36 Å away) moves about 0.65 Å outwards, and its 3 nearest Mg (at first 2.44 Å away) move about 0.6 Å outwards. At a charge of 0, its nearest Zn (at first 2.36 Å away) moves about 0.45 Å inwards, and its 3 nearest Mg (at first 2.44 Å away) move about 0.2 Å inwards. At a charge of −1, with one unpaired electron and 43% of the atoms' spin on one Zn, its nearest Zn (at first 2.36 Å away) moves about 0.45 Å inwards, and its 3 nearest Mg (at first 2.44 Å away) move about 0.35 Å inwards. At a charge of −2, its nearest Zn (at first 2.36 Å away) moves about 0.4 Å inwards, and its 3 nearest Mg (at first 2.44 Å away) move about 0.4 Å inwards.", "That near the conduction-band bottom, and at so high a charge, (−1/−2) may not lie in the gap at all, given the error of the correction for the cell's size."]}, "run_times": {"this_property": ["Our DFT code, r²SCAN DFPT permittivity and Born charges with their ground state (8 atoms, 54 k-points, further k-points of its own for the field's response): 15 s on 4 vCPUs (AMD EPYC).", "Our DFT code, RPA@r²SCAN dielectric matrix at one q-point with its ground state (8 atoms, 4 k-points, 730 empty bands, 150 eV screening cutoff): 6 s on 16 vCPUs (AMD EPYC).", "Our DFT code, DD-RSH-CAM single point (8 atoms, 32 k-points): 12 s on 16 vCPUs (AMD EPYC).", "Our DFT code, r²SCAN single point (8 atoms, 54 k-points): 2 s on 4 vCPUs (AMD EPYC 9R45).", "Our DFT code, HSE06 single point (8 atoms, 32 k-points): 11 s on 16 vCPUs (AMD EPYC).", "Our DFT code, r²SCAN single point with band energies (8 atoms, 108 k-points, bands at 4 k-points): 6 s on 4 vCPUs (AMD EPYC).", "Our DFT code, r²SCAN DFPT Γ-point phonons, permittivity and Born charges with their ground state (8 atoms, 54 k-points, further k-points of its own for the field's response): 38 s on 4 vCPUs (AMD EPYC).", "pydefect, finite-size charge corrections, 18 runs: 2 to 3 s each on 4 vCPUs (AMD EPYC), summing to 41 s.", "Its runs, timed or not, include those on the perfect crystal, and the semilocal search for the defect's structures."]}}